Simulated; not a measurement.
{"formula": "AgTaS3", "space_group": "Cmcm", "property": "Seebeck coefficient against doping and temperature", "of": {"carriers": "electrons"}, "method": {"name": "Boltzmann equation at a constant relaxation time, on HSE06's bands with spin–orbit coupling, as our own script fitted them to its levels and r²SCAN's", "program": "The DFT code and BoltzTraP2 26.3.1", "known_error": "In our tests on five undoped semimetals at 300 K, it had the wrong sign in two, and missed the measured coefficients by 8 to 79 μV/K, while it gave another, Fe₂VAl, a false gap of about 1 eV. In later tests with the DFT code on ScAs and WSi₂, whose bands overlap by over 1 eV, it had the right signs, and missed their small coefficients by up to 7 μV/K. In our tests on 16 doped crystals with gaps under 1 eV in r²SCAN, it missed 66 measured coefficients by 20 μV/K in the median, and nine in ten by under 70."}, "notes": ["BoltzTraP2 interpolated the bands from 177 k-points that symmetry leaves distinct, and misses further points near the edges by about 1 meV.", "Each mass is that of one parabolic band with as many electrons and the same conductivity or Seebeck coefficient. Those are of the electrons alone, and count the undoped crystal's own among them.", "The values without an axis are for grains of all orientations side by side.", "While one sign of carrier conducts, the coefficient depends on how the relaxation time changes with energy, and not on its length. The second set of values has scattering in proportion to the density of states, which in doped crystals missed measurements by more, nearly always falling short, and sometimes had the wrong sign.", "Doping only moves the Fermi level in the static crystal's bands, which is crude at 10²¹ per cm³. Phonon drag and polarons are left out, and whether the crystal can be so doped or so heated isn't calculated.", "The remaining notes are on the crystal's structure and ground state.", "A real form can lie above another if it is made at high pressure or temperature. DFT can also misrank two forms, as r²SCAN puts rutile above anatase, and hcp Co above bcc.", "r²SCAN puts Cu's and Ag's filled d levels too high, so such a compound's gap is typically 0.6 to 1.1 eV too narrow, and can close."], "caution": "Some of these results are doubtful; see the notes after them.", "values": {"net_doping_per_cm3": [1e+18, 1e+19, 1e+20, 1e+21], "seebeck_coefficient_microvolt_per_K": {"300 K": [-398, -208, -68, -28], "600 K": [-273, -294, -130, -53], "900 K": [2, -241, -181, -76]}, "seebeck_coefficient_with_scattering_by_density_of_states_microvolt_per_K": {"300 K": [-344, -160, -34, -8], "600 K": [-258, -236, -74, -8], "900 K": [-10, -192, -109, -11]}, "seebeck_coefficient_by_axis_microvolt_per_K": {"a": {"300 K": [-397, -208, -71, -35], "600 K": [-362, -300, -137, -66], "900 K": [-141, -300, -196, -94]}, "b": {"300 K": [-401, -211, -70, -27], "600 K": [-352, -298, -130, -51], "900 K": [-104, -280, -179, -72]}, "c": {"300 K": [-396, -206, -66, -22], "600 K": [-175, -288, -125, -41], "900 K": [112, -177, -171, -58]}}, "conductivity_over_relaxation_time_1e18_per_ohm_m_s": {"300 K": [0.057, 0.56, 5.0, 35], "600 K": [0.079, 0.52, 4.7, 34], "900 K": [0.41, 0.61, 4.4, 32]}, "conductivity_over_relaxation_time_by_axis_1e18_per_ohm_m_s": {"a": {"300 K": [0.05, 0.49, 4.3, 39], "600 K": [0.063, 0.46, 4.2, 38], "900 K": [0.28, 0.52, 4.1, 37]}, "b": {"300 K": [0.049, 0.49, 4.5, 29], "600 K": [0.064, 0.46, 4.2, 28], "900 K": [0.29, 0.51, 3.9, 27]}, "c": {"300 K": [0.073, 0.72, 6.1, 36], "600 K": [0.11, 0.65, 5.7, 34], "900 K": [0.65, 0.79, 5.2, 32]}}, "undoped_seebeck_coefficient_microvolt_per_K": {"300 K": 65, "600 K": 53, "900 K": 48}, "undoped_seebeck_coefficient_with_scattering_by_density_of_states_microvolt_per_K": {"300 K": -43, "600 K": 6, "900 K": 28}, "undoped_seebeck_coefficient_by_axis_microvolt_per_K": {"a": {"300 K": -236, "600 K": -125, "900 K": -98}, "b": {"300 K": -213, "600 K": -100, "900 K": -60}, "c": {"300 K": 281, "600 K": 183, "900 K": 152}}, "undoped_conductivity_over_relaxation_time_1e18_per_ohm_m_s": {"300 K": 0.00042, "600 K": 0.061, "900 K": 0.41}, "undoped_conductivity_over_relaxation_time_by_axis_1e18_per_ohm_m_s": {"a": {"300 K": 0.00027, "600 K": 0.04, "900 K": 0.27}, "b": {"300 K": 0.00027, "600 K": 0.041, "900 K": 0.28}, "c": {"300 K": 0.00072, "600 K": 0.1, "900 K": 0.67}}, "undoped_carriers_of_each_sign_per_cm3": {"300 K": 3400000000000000.0, "600 K": 5.3e+17, "900 K": 3.9e+18}, "fermi_level_above_the_conduction_band_bottom_eV": {"300 K": [-0.05, 0.01, 0.15, 0.5], "600 K": [-0.16, -0.04, 0.13, 0.48], "900 K": [-0.19, -0.11, 0.09, 0.47]}, "conductivity_mass_in_electron_masses": {"300 K": [0.49, 0.5, 0.57, 0.82], "600 K": [0.54, 0.54, 0.6, 0.84], "900 K": [0.59, 0.6, 0.64, 0.88]}, "seebeck_mass_in_electron_masses": {"300 K": [0.48, 0.48, 0.51, 0.94], "600 K": [0.5, 0.5, 0.54, 0.9], "900 K": [0.55, 0.55, 0.59, 0.88]}, "highest_power_factor_over_relaxation_time_1e10_W_per_m_K2_s": {"300 K": 3.0, "600 K": 10, "900 K": 19}, "doping_at_that_power_factor_per_cm3": {"300 K": 7e+20, "600 K": 7e+20, "900 K": 7e+20}, "seebeck_coefficient_at_that_power_factor_microvolt_per_K": {"300 K": -34, "600 K": -62, "900 K": -89}, "with_a_coefficient_of_at_least_100_microvolt_per_K": {"highest_power_factor_over_relaxation_time_1e10_W_per_m_K2_s": {"300 K": 2.8, "600 K": 8.0, "900 K": 19}, "doping_at_that_power_factor_per_cm3": {"300 K": 3e+19, "600 K": 2e+20, "900 K": 5e+20}, "seebeck_coefficient_at_that_power_factor_microvolt_per_K": {"300 K": -136, "600 K": -101, "900 K": -100}}, "gap_of_these_bands_eV": 0.41}, "structure": {"cell": {"a": 3.387, "b": 14.139, "c": 7.781}, "sites": [["Ag", "4a", 0, 0, 0], ["Ta", "4c", 0, 0.2627, 0.25], ["S", "4c", 0, 0.8962, 0.25], ["S", "8f", 0, 0.3266, 0.5707]], "relaxed_in": "r²SCAN", "starting_structure": "a measured one from the Crystallography Open Database"}, "ground_state": {"method": "r²SCAN", "program": "dft", "energy_above_hull_meV_per_atom": 11, "magnetic_order": "none"}, "notes_on_the_results": {"notes": ["The bands are r²SCAN's, corrected by a fit to HSE06's own levels at 42 k-points. Near the edges the fit misses a point that is left out of it by about 2 meV, on average.", "The bands have a gap of 0.41 eV, against a gap of 0.02 eV in r²SCAN with spin–orbit coupling. HSE06 was made self-consistent on a thin k-mesh, which can widen a narrow gap by about 0.05 eV.", "Within 0.3 eV of their bottom, the conduction bands have minima at Γ (one valley).", "If the real crystal has a gap, even HSE06 may leave it too narrow or closed, since the structure was relaxed without one, which can move the bonds that set it.", "The undoped crystal's own electrons and holes change the coefficient by 10 μV/K or more up to 10¹⁸ per cm³ at 600 K and up to 10¹⁹ at 900 K, and the second set's often at heavier doping and lower temperature too. Those values, of which some even have their sign reversed, hang on the gap, and on giving electrons and holes the same relaxation time.", "The undoped values hang on the gap, and the coefficient above all on the assumption that electrons and holes have the same relaxation time. At 300 K the two sets disagree even in its sign, so the bands alone don't settle it. At 300 K they hold only for a perfect crystal, since a real one's defects can outnumber so few carriers.", "The highest power factor is sought among the dopings of 10¹⁷ to 10²¹ per cm³ that give the coefficient the carriers' own sign, and leave the Fermi level within 0.5 eV of the gap. At 300, 600 and 900 K its coefficient is under 100 μV/K in size, so the carriers' own conduction of heat would leave a poor thermoelectric.", "The remaining notes are on the crystal's structure and ground state.", "The crystal lies 11 meV per atom above another structure of this formula, one from our own calculations in space group P-1."]}, "run_times": {"this_property": ["r²SCAN+SOC single point with band energies, 5 runs (10 atoms, 270 k-points): from 15 s (bands at 8 k-points) to 30 s (bands at 75 k-points) on 16 vCPUs (AMD EPYC), summing to 1.8 min.", "Gaussian-process model of a hybrid's correction to the bands, 3 runs: 1 s each on 4 vCPUs (AMD EPYC), summing to 3 s.", "HSE06+SOC single point with band energies, 2 runs (10 atoms, 36 k-points, light settings): 2.1 min (bands at 18 k-points) and 2.2 min (bands at 12 k-points) on 16 vCPUs (AMD EPYC).", "BoltzTraP2, band interpolation and Boltzmann transport (10 atoms, 6 bands, 177 irreducible k-points): 3 s on 4 vCPUs (AMD EPYC).", "BoltzTraP2, band interpolation and search for valleys (10 atoms, 6 bands, 177 irreducible k-points): 2 s on 4 vCPUs (AMD EPYC).", "Together these used 98 vCPU-minutes."]}}